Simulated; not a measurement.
{"formula": "C4H12O14P2Zn", "space_group": "P-1", "property": "band gap", "method": {"name": "HSE06, without phonons or spin–orbit coupling, but for the values that name the coupling", "program": "dft"}, "notes": ["Coordinates of k are in the reciprocal axes of the conventional cell."], "values": {"band_gap_eV": 6.24, "gap_type": "indirect", "valence_top_at": "zone-boundary point k = (0, 0, 0.5)", "conduction_bottom_at": "zone-boundary point k = (0.5, 0.5, 0)", "least_direct_gap_eV": 6.55, "least_direct_gap_at": "zone-boundary point k = (0.5, 0.5, 0)", "band_gap_with_spin_orbit_eV": 6.24}, "structure": {"cell": {"a": 5.085, "b": 5.202, "c": 11.654, "alpha": 79.33, "beta": 88.55, "gamma": 84.78}, "sites": [["Zn", "1a", 0, 0, 0], ["H", "2i", 0.0227, 0.8682, 0.6904], ["H", "2i", 0.19, 0.2389, 0.4049], ["H", "2i", 0.2052, 0.2365, 0.8012], ["H", "2i", 0.3867, 0.8324, 0.8232], ["H", "2i", 0.4394, 0.1736, 0.8915], ["H", "2i", 0.4493, 0.7228, 0.4641], ["C", "2i", 0.0254, 0.3028, 0.3447], ["C", "2i", 0.2081, 0.6042, 0.5879], ["P", "2i", 0.2645, 0.4423, 0.1459], ["O", "2i", 0.0898, 0.5124, 0.2555], ["O", "2i", 0.1432, 0.2382, 0.0963], ["O", "2i", 0.2924, 0.7077, 0.0709], ["O", "2i", 0.2813, 0.1021, 0.8641], ["O", "2i", 0.2938, 0.792, 0.5092], ["O", "2i", 0.3008, 0.3741, 0.6044], ["O", "2i", 0.4625, 0.669, 0.7959]], "relaxed_in": "r²SCAN+rVV10", "starting_structure": "a measured one from the Crystallography Open Database"}, "ground_state": {"method": "r²SCAN+rVV10", "program": "dft", "energy_above_hull_meV_per_atom": 83, "band_gap_eV": 4.85, "magnetic_order": "none"}, "notes_on_the_results": {"notes": ["Spin–orbit coupling doesn't change the gap in r²SCAN on this structure, and so is taken not to change HSE06's.", "The remaining notes are on the crystal's structure and ground state.", "Its volume ends 5% smaller than in the measured structure from which it began. The calculation leaves out thermal and zero-point expansion."], "on_the_method": {"known_error": "In our tests on 19 crystals other than halides to which it gave over 6 eV, HSE06 missed the measured gap, mostly an edge of absorption, by 0.65 eV on average, and was usually too narrow."}}, "run_times": {"this_property": ["HSE06 single point with band energies (33 atoms, 24 k-points, bands at 4 k-points): 24 s on 16 vCPUs (AMD EPYC).", "r²SCAN single point, 2 runs (33 atoms): 12 s (36 k-points) and 13 s (140 k-points) on 16 vCPUs (AMD EPYC).", "r²SCAN single point with band energies, 3 runs (33 atoms, 36 k-points): from 8 s (bands at 30 k-points) to 14 s (bands at 134 k-points) on 16 vCPUs (AMD EPYC), summing to 30 s.", "r²SCAN+SOC single point with band energies (33 atoms, 36 k-points, with a search for the band edges over many further k-points): 23 s on 16 vCPUs (AMD EPYC).", "Together these used 27 vCPU-minutes.", "Of these, the runs added for a study of the band edges with spin–orbit coupling (methods run: r²SCAN, r²SCAN+SOC) used 21 vCPU-minutes.", "A calculation may also rest on runs that weren't added for it."]}}